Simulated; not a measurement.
{"formula": "LaNiSb", "space_group": "F-43m", "property": "Bader charges", "method": {"name": "r²SCAN, with Bader's analysis of the density", "program": "our DFT code", "known_error": "In our tests on over 100 crystals, our DFT code's and VASP's mean charges of an element differed by 0.01 e in the median, and by about 0.3 e at most, in perchlorates, where our DFT code's match a calculation with all the electrons."}, "notes": ["A Bader charge is not an oxidation state: in a salt it's usually smaller, and in an alloy it also counts how the atoms share the space.", "Our own script averages the atoms' charges, and gives any maximum of the density on a bond between two like atoms of a non-metal or metalloid to those atoms.", "The values leave out spin–orbit coupling."], "caution": "The crystal's structure or ground state is in some doubt; see the notes after the results.", "values": {"mean_charges_e": {"La": 1.41, "Ni": -0.53, "Sb": -0.88}, "mean_basin_volumes_Å3": {"La": 22.1, "Ni": 17.1, "Sb": 32.8}}, "structure": {"cell": {"a": 6.603}, "sites": [["La", "4a", 0, 0, 0], ["Ni", "4c", 0.25, 0.25, 0.25], ["Sb", "4b", 0.5, 0.5, 0.5]], "relaxed_in": "r²SCAN", "starting_structure": "a calculated one from the Open Quantum Materials Database"}, "ground_state": {"method": "r²SCAN", "program": "our DFT code", "energy_above_hull_meV_per_atom": 88, "magnetic_order": "none"}, "notes_on_the_results": {"notes": ["The remaining notes are on the crystal's structure and ground state.", "Another structure of this formula, one from the Materials Project in space group P6_3/mmc, lies 33 meV per atom below the crystal.", "Without spin–orbit coupling, a narrow gap in r²SCAN of a compound of Sb, Te, Hg or Tl can be too wide as well as too narrow."]}, "run_times": {"this_property": ["Our DFT code, r²SCAN single point with Bader charges (3 atoms, 8×8×8 k-mesh): 6 s on 4 vCPUs (AMD EPYC)."]}}